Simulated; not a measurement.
{"formula": "Pd5AlSb", "space_group": "P4/mmm", "property": "relaxed structure and formation energy", "method": {"name": "r²SCAN", "program": "dft", "known_error": "On alloys and other crystals with few anions or none in our tests, it missed measured formation enthalpies by 0.05 eV per atom and volumes by 1.5% on average. Its competing phases and elements may have used any of our builds. Put on one zero, their energies agreed within 0.13 meV per atom in nine of ten, but about one magnetic run in fifty ended in another state."}, "notes": ["A learned potential took the relaxation's first steps, and DFT finished it. No distortion of lower symmetry was looked for, except any that an order of spins or orbitals brings, so the crystal may be unstable against one.", "The values with spin–orbit coupling rest on a further run, with no atom moved. All the others leave it out.", "The hull is built from a list of measured and predicted phases of these elements, in the same method. Most of those were relaxed by a learned potential and then loosely by DFT, which in a few left the potential's cell as it was.", "In our tests the cohesive energies of 22 transition metals missed by 0.4 eV per atom on average, and a compound carries its elements' errors in proportion.", "The states at the Fermi level are averaged over about 0.1 eV.", "A label such as Pd1 counts that element's sites, in the structure's order.", "The formation energy is relative to fcc Pd (ferromagnetic in r²SCAN, unlike the real metal; the moments lower that metal by about 10 meV per Pd atom), fcc Al and rhombohedral Sb."], "structure": {"cell": {"a": 4.037, "c": 6.927}, "sites": [["Pd", "1a", 0, 0, 0], ["Pd", "4i", 0, 0.5, 0.2869], ["Al", "1b", 0, 0, 0.5], ["Sb", "1c", 0.5, 0.5, 0]], "relaxed_in": "r²SCAN", "before_relaxation": {"source": "a calculated one from the Alexandria database", "space_group": "P4/mmm", "cell": {"a": 4.07, "c": 7.002}, "sites": [["Pd", "1a", 0, 0, 0], ["Pd", "4i", 0, 0.5, 0.287], ["Al", "1b", 0, 0, 0.5], ["Sb", "1c", 0.5, 0.5, 0]]}}, "values": {"formation_energy_eV_per_atom": -0.522, "energy_above_hull_meV_per_atom": 78, "cohesive_energy_eV_per_atom": 4.33, "band_gap_eV": 0.0, "states_at_fermi_level_per_eV_per_atom": 0.26, "unenhanced_sommerfeld_coefficient_mJ_per_K2_per_mol_of_atoms": 0.62, "density_g_per_cm3": 10.02, "volume_Å3_per_atom": 16.12, "magnetic_order": "none", "formation_energy_with_spin_orbit_eV_per_atom": -0.515, "band_gap_with_spin_orbit_eV": 0.0, "states_at_fermi_level_with_spin_orbit_per_eV_per_atom": 0.26, "dimensions_of_bonding": 3, "is_polar": false, "nearest_neighbours_Å": {"Pd–Al": 2.5, "Pd–Pd": 2.83, "Pd–Sb": 2.83}, "neighbours": {"Pd1": "8 Pd at 2.83 Å and 4 Sb at 2.85 Å [cuboctahedron]", "Pd2": "2 Al at 2.50 Å (108° apart), 7 Pd (2 at 2.83, 4 at 2.85 and 1 at 2.95 Å) and 2 Sb at 2.83 Å", "Al": "8 Pd at 2.50 Å [cube]", "Sb": "12 Pd (8 at 2.83 and 4 at 2.85 Å) [cuboctahedron]"}, "lowest_mixture_of_other_formulas": [{"formula": "Pd20Sb7", "space_group": "R-3", "share_of_atoms": 0.551, "formation_energy_eV_per_atom": -0.439, "structure_is_from": "the Materials Project"}, {"formula": "Pd2Al", "space_group": "Pnma", "share_of_atoms": 0.306, "formation_energy_eV_per_atom": -0.828, "structure_is_from": "the Materials Project"}, {"formula": "Pd5Al2", "space_group": "Pnma", "share_of_atoms": 0.143, "formation_energy_eV_per_atom": -0.731, "structure_is_by_analogy": true}], "energy_above_that_mixture_meV_per_atom": 78}, "notes_on_the_results": {"notes": ["Another structure of this formula, one from OQMD in space group P4/mmm too but with its atoms arranged differently, lies 58 meV per atom below the crystal. That structure has a formation energy of −0.580 eV per atom and 16.4 Å³ per atom, and is listed with 7 atoms in its primitive cell. On its own mesh of k-points, that structure's gap is zero in r²SCAN.", "No lower state came from starting with parallel spins.", "Its electrons could fill whole bands, but these overlap the next by at least 1.32 eV."]}, "run_times": {"relaxation_and_ground_state": ["The learned potential PET-MAD, first guess at the structure, which DFT may not use (7 atoms): 12 s on 4 vCPUs (Intel Xeon).", "r²SCAN single point, 5 runs (7 atoms): from 5 s (72 k-points, spin-polarised) to 13 s (720 k-points) on 4 vCPUs (AMD EPYC), summing to 41 s.", "r²SCAN relaxation (7 atoms, 384 k-points, 6 steps): 9 s on 4 vCPUs (AMD EPYC).", "r²SCAN single point with band energies (7 atoms, 384 k-points, bands at 193 k-points): 11 s on 4 vCPUs (AMD EPYC).", "r²SCAN single point with density of states (7 atoms, 245 k-points, 1,960-point k-mesh for the density of states): 9 s on 4 vCPUs (AMD EPYC).", "r²SCAN+SOC single point with density of states (7 atoms, 245 k-points, 1,960-point k-mesh for the density of states): 14 s on 16 vCPUs (AMD EPYC).", "Together these used 9.2 vCPU-minutes."]}}